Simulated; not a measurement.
{"formula": "Zr5RuCu4", "space_group": "P4/mmm", "property": "plasma frequency and Fermi velocity", "method": {"name": "r²SCAN", "program": "The DFT code and BoltzTraP2 26.3.1", "known_error": "In our tests on 28 metals, its plasma frequencies missed the measured ones by 13% in the median and were mostly too high, most of all in the magnets Fe and FeSn, at 1.7 and 2.6 times the measured."}, "notes": ["BoltzTraP2 interpolated the bands from 304 irreducible k-points. The sums over the Fermi surface are at 300 K, without spin–orbit coupling. The plasma frequency is Drude's, unscreened. All electrons are taken to have one mean free path λ, which isn't calculated. Correlations that make electrons heavier are left out.", "These are the figures of the magnetic order that is given, and can change much with that order.", "The remaining notes are on the crystal's structure and ground state.", "r²SCAN can give a metal moments that are too large, or that the real one lacks, and can choose the wrong order."], "caution": "The crystal's structure or ground state is in some doubt; see the notes after the results.", "structure": {"cell": {"a": 3.262, "c": 16.297}, "sites": [["Zr", "1a", 0, 0, 0], ["Zr", "2g", 0, 0, 0.2008], ["Zr", "2g", 0, 0, 0.4002], ["Ru", "1d", 0.5, 0.5, 0.5], ["Cu", "2h", 0.5, 0.5, 0.0984], ["Cu", "2h", 0.5, 0.5, 0.3026]], "relaxed_in": "r²SCAN", "starting_structure": "a calculated one from the Alexandria database"}, "values": {"plasma_frequency_eV": 3.53, "rms_fermi_velocity_1e5_m_per_s": 3.83, "resistivity_times_mean_free_path_1e-16_ohm_m2": 16.2, "lowest_plasma_frequency_eV": 2.13, "highest_plasma_frequency_eV": 4.06, "resistivity_times_mean_free_path_along_best_axis_1e-16_ohm_m2": 12.4, "resistivity_times_mean_free_path_along_worst_axis_1e-16_ohm_m2": 42.2, "spin_polarisation_of_current_percent": -26}, "ground_state": {"method": "r²SCAN", "program": "dft", "energy_above_hull_meV_per_atom": 46, "magnetic_order": "ferromagnetic", "kind_of_order_is_decided_in_this_method": false}, "notes_on_the_results": {"notes": ["The plasma frequency is 4.06 eV in the ab plane and 2.13 along c, with a root mean square of 3.53.", "The resistivity times λ is 12.4 × 10⁻¹⁶ Ω m² in the ab plane and 42.2 along c, with a harmonic mean of 16.2.", "The mean plasma frequency is 2.15 eV for the majority spin and 2.80 eV for the minority spin, which add in squares. In these sums the two spins have 0.29 and 0.28 states per eV and atom, with root-mean-square velocities of 3.28 and 4.31 × 10⁵ m/s. With one relaxation time, the current's spin polarisation is 26%, in favour of the minority spin.", "The remaining notes are on the crystal's structure and ground state.", "The magnetic order is undecided, since the lowest states are too close to rank with confidence."]}, "run_times": {"this_property": ["r²SCAN single point with band energies, 5 runs (10 atoms, 484 k-points, spin-polarised): from 16 s (bands at 56 k-points) to 40 s (bands at 320 k-points) on 16 vCPUs (AMD EPYC), summing to 2.0 min.", "BoltzTraP2, band interpolation and Boltzmann transport, 3 runs (10 atoms): from 6 s (17 bands, 56 irreducible k-points) to 8 s (18 bands, 304 irreducible k-points) on 4 vCPUs (AMD EPYC), summing to 20 s.", "Together these used 34 vCPU-minutes."]}}